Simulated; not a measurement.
{"formula": "Sc4FePd3", "space_group": "P4/mmm", "property": "Bader charges", "method": {"name": "r²SCAN, with Bader's analysis of the density", "program": "our DFT code", "known_error": "In our tests on over 100 crystals, our DFT code's and VASP's mean charges of an element differed by 0.01 e in the median, and by about 0.3 e at most, in perchlorates, where our DFT code's match a calculation with all the electrons."}, "notes": ["Sites are numbered by element in the order of the structure's list, and are given only where an element's atoms differ by 0.05 e or more.", "A Bader charge is not an oxidation state: in a salt it's usually smaller, and in an alloy it also counts how the atoms share the space.", "Our own script averages the atoms' charges, and gives any maximum of the density on a bond between two like atoms of a non-metal or metalloid to those atoms.", "Electrons between the atoms, as in an electride, count as an atom's unless the density has a maximum there.", "The remaining notes are on the crystal's structure and ground state.", "r²SCAN puts the magnetic metals Cr, Fe and Co too low in energy beside many of their compounds, so one that has been made can seem unstable, most of all where that element is among its competing phases.", "r²SCAN can give a metal moments that are too large, or that the real one lacks, and can choose the wrong order."], "caution": "The crystal's structure or ground state is in some doubt; see the notes after the results.", "structure": {"cell": {"a": 3.278, "c": 13.019}, "sites": [["Sc", "2g", 0, 0, 0.1187], ["Sc", "2g", 0, 0, 0.3734], ["Fe", "1c", 0.5, 0.5, 0], ["Pd", "1d", 0.5, 0.5, 0.5], ["Pd", "2h", 0.5, 0.5, 0.252]], "relaxed_in": "r²SCAN", "starting_structure": "a calculated one from the Alexandria database"}, "values": {"mean_charges_e": {"Sc": 1.52, "Fe": -1.4, "Pd": -1.56}, "charges_of_unlike_sites_e": {"Sc1": 1.45, "Sc2": 1.59}, "mean_basin_volumes_Å3": {"Sc": 11.0, "Fe": 22.1, "Pd": 24.5}}, "ground_state": {"method": "r²SCAN", "program": "our DFT code", "energy_above_hull_meV_per_atom": 54, "magnetic_order": "ferromagnetic", "kind_of_order_is_decided_in_this_method": false}, "notes_on_the_results": {"notes": ["The remaining notes are on the crystal's structure and ground state.", "The magnetic order is undecided, since the lowest states are too close to rank with confidence."]}, "run_times": {"this_property": ["Our DFT code, r²SCAN single point with Bader charges (8 atoms, 676 k-points, spin-polarised): 2.2 min on 4 vCPUs (AMD EPYC)."]}}